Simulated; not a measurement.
{"formula": "YMnAl5", "space_group": "P4/mmm", "property": "magnetic ground state among collinear orders", "method": {"name": "r²SCAN", "program": "dft", "known_error": "On metals of V to Ni other than oxides and halides in our tests, it told rightly whether a magnet has a net moment or is an antiferromagnet in 82 of 96, made strong magnets' net moments 14% too large on average, and gave moments to 13 of 22 that have no magnetic order. Its competing phases and elements may have used any of our builds. Put on one zero, their energies agreed within 0.13 meV per atom in nine of ten, but about one magnetic run in fifty ended in another state."}, "notes": ["The moments are spins alone, and a site's is that within a sphere whose radius is about 0.4 of its atom's shortest bond.", "Plain r²SCAN's moments in the antiferromagnetic metals that we tested were about right where the measured ones are large, but 1 to 2 μB too high where those are about 2 μB or less. Plain r²SCAN also gives moments, small or large, to many metals that have no magnetic order."], "caution": "Some of these results are doubtful; see the notes after them.", "values": {"magnetic_order": "antiferromagnetic", "kind_of_order_is_decided_in_this_method": true, "net_moment_μB_per_formula_unit": 0.0, "site_moments_μB": {"Y": [0.13, -0.13], "Mn": [2.66, -2.66]}, "list_of_orders": [{"order": "the ground state's order (spins opposed in all of the Mn–Mn pairs at 4.27 Å and none at 6.93 Å)", "energy_meV_per_magnetic_atom": -27}, {"order": "parallel spins", "energy_meV_per_magnetic_atom": 0}, {"order": "spins opposed in half of the Mn–Mn pairs at 4.27 Å and none at 6.93 Å", "energy_meV_per_magnetic_atom": 17.6}, {"order": "spins opposed in none of the Mn–Mn pairs at 4.27 Å and all at 6.93 Å", "energy_meV_per_magnetic_atom": 35}]}, "structure": {"cell": {"a": 4.298, "c": 6.886}, "sites": [["Y", "1a", 0, 0, 0], ["Mn", "1b", 0, 0, 0.5], ["Al", "1c", 0.5, 0.5, 0], ["Al", "4i", 0, 0.5, 0.307]], "relaxed_in": "r²SCAN", "starting_structure": "a calculated one from the Alexandria database"}, "ground_state": {"method": "r²SCAN", "program": "dft", "energy_above_hull_meV_per_atom": 70}, "notes_on_the_results": {"notes": ["By their coarse meshes of k-points, the list's energies can be several meV off.", "Spins are opposed in all of the Mn–Mn pairs at 4.30 Å and in none at 6.08 Å. The spins form alternating (110) layers, 3.0 Å apart.", "This is the lowest state found from 11 collinear starts. The list's distances and energies, per Mn, are from rougher runs with fewer k-points, on the structure relaxed from parallel spins. With the two compared states relaxed and with the full k-points, this state lies 35 meV per Mn below parallel spins. The list leaves out further states, from +39 up."]}}